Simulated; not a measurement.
{"step": "Si–H → bare Si + H in a nearby bond", "site": "a dangling bond on Si, backed by three Si", "place": "0.9 Å into the Si from interface 1, the upper (001) face of Si under Al₂O₃", "stack": "Al₂O₃ on Si(001)", "series": ["H that leaves one passivated site, to end in a nearby bond (at H108, a dangling bond on Si, backed by three Si) in a stack of Al₂O₃ on Si(001), by the charge", "the step X–H → bare X + H in a nearby bond (X is the site's own atom), at the dangling bonds in a stack of Al₂O₃ on Si(001)"], "model": "The clean cell has 255 atoms and is 10.9 × 10.9 Å in the plane. It repeats 17 Å of Si and 15 Å of amorphous Al₂O₃, with no vacuum. The cell is a periodic stack of 17 Å of Si(001), at its own r²SCAN lattice in the plane, and 15 Å of amorphous Al₂O₃, of about 3.2 g/cm³. The channel's two faces have 24 Si–O and 4 Si–H bonds, and 2 Si–Si between their own atoms. The film has just enough oxygen to close every shell. The learned potentials NEP89 and PET-MAD melted the film and cooled it over about 110 ps, with restraints that kept the faces' chosen bonds, the layers and a small dipole, and kept it from crystallising. It was chosen from several such quenches for a clean gap and a weak field in the channel, in r²SCAN. r²SCAN made and undid 12 defects in it, to let it settle, and relaxed its atoms and its period. A real interface has many local structures, and this is only one model. The disorder of so small a cell leaves a built-in field of about 0.7 V/nm in the film, in HSE06, which shifts its levels with depth.", "method": "Plane-wave PAW DFT in our DFT code, with waves that fade out about a cutoff of 510 eV and end at 561, the one k-point (¼, ¼, ¼) and 0.01 eV of Gaussian smearing. A model of springs sketched routes for this step, with its possible partners and the sides from which they meet. A learned potential followed those, and proposed 4 routes. The meta-GGA r²SCAN took a single point at each one's top, and relaxed the ends of each, with all atoms free in a fixed lattice. It ran a climbing-image nudged elastic band of five inner images on 2 of them, and the one with about the lowest top is given, with a preference for the named bonds and for low ends. The screened hybrid HSE06 then relaxed that route's ends and band again. The values in the double range-separated hybrid HISS are single points on HSE06's structures. The values in the GGA RPBE are single points on r²SCAN's structures. The periodic images of each stage's fitted dipole are removed by this study's own model of layered dielectrics. Every functional's start, top and end were solved with a search for lower electronic states. This is one step at one site of one model, and another mechanism can be lower. The energies have no vibrations, tunnelling or temperature.", "known_errors": "Against 10 measured activation energies of H₂'s reaction with dangling bonds and of the H's loss, with zero-point terms, HSE06 was 0.35 eV off on average (16% of their size). That missed our marks, but beat predicting no change between like cases. The others' mean misses were: HISS 0.36 eV (17%), r²SCAN 0.39 eV (18%). At the Si and Ge of a channel, its barriers counted from H₂ in the gas were on average 0.33 eV too low (21%), and its energies to free an H atom 0.48 eV too high (18%). Some of the measured barriers count from H₂ dissolved in the oxide, which could move that first error by 0.1 eV (6%) either way. Those are all in Si, SiGe, SiC or SiO₂, and no other material's, passivant's or step's energy was checked. In 162 cases drawn at random, a wider search from another seed found a top over 0.1 eV lower in r²SCAN for 11, by up to 1.05 eV (65% of its barrier). In 124 cases, VASP's r²SCAN barrier on the same structures differed by 0.01 eV on average (0.9%).", "notes": ["In HSE06 Si97 doesn't end bare, but bonded to Al127 too.", "In r²SCAN another route's end, with the products placed otherwise, lies 0.20 eV under this one's, so the barrier from there is that much higher."], "conventions": "The reaction energy is the end's less the start's. Each is this route's own local minimum, with the reactants or the products side by side, and their lowest form can lie well under it. Atoms keep their numbers in the clean stack, but for added ones and the site's own H, which follow those, and z runs across the layers. Each near atom is given in one periodic image, so a bond may cross the cell's edge. An IAO charge is an atom's charge in our DFT code's intrinsic atomic orbitals.", "bonds_in_HSE06": {"broken": ["Si91–Si100", "Si97–H256"], "formed": ["Si91–H256", "Si97–Al127", "Si100–H256"]}, "barrier_eV": {"HSE06": 1.98, "HISS": 2.24, "r²SCAN": 1.9, "RPBE": 1.73}, "reverse_barrier_eV": {"HSE06": 0.51, "HISS": 0.64, "r²SCAN": 0.46, "RPBE": 0.33}, "reaction_energy_eV": {"HSE06": 1.47, "HISS": 1.6, "r²SCAN": 1.44, "RPBE": 1.4}, "agreement_of_the_functionals": {"spread_of_the_barrier": "0.51 eV, or 26% of HSE06's barrier", "all_give_the_reaction_energy_one_sign": true}, "paths": {"HSE06": {"distance_along_it_angstrom": [0.0, 0.59, 1.31, 1.9, 2.56, 3.19, 3.91], "uncorrected_energy_eV": [0.0, 0.09, 0.65, 1.47, 1.99, 1.59, 1.48], "lengths_angstrom": {"Si91–Si100": [2.33, 2.34, 2.35, 2.36, 2.48, 2.78, 3.01], "Si91–H256": [3.18, 2.97, 2.46, 1.91, 1.58, 1.58, 1.58], "Si97–Al127": [3.12, 3.11, 3.09, 2.89, 2.66, 2.65, 2.67], "Si97–H256": [1.49, 1.49, 1.51, 1.55, 1.99, 2.56, 2.88], "Si100–H256": [4.15, 3.76, 3.09, 2.65, 2.07, 1.63, 1.58]}}, "r²SCAN": {"distance_along_it_angstrom": [0.0, 0.66, 1.29, 1.92, 2.54, 3.17, 3.91], "uncorrected_energy_eV": [0.0, 0.13, 0.65, 1.47, 1.91, 1.55, 1.44], "lengths_angstrom": {"Si91–Si100": [2.33, 2.34, 2.35, 2.36, 2.48, 2.78, 3.02], "Si91–H256": [3.18, 2.94, 2.47, 1.88, 1.59, 1.58, 1.58], "Si97–Al127": [3.1, 3.1, 3.08, 2.85, 2.67, 2.66, 2.68], "Si97–H256": [1.49, 1.5, 1.51, 1.57, 2.01, 2.57, 2.89], "Si100–H256": [4.16, 3.69, 3.09, 2.62, 2.05, 1.62, 1.57]}}}, "hydrogen's_vibrations_in_r²SCAN": {"moving_atoms_with_all_others_held": ["H256"], "harmonic_modes_per_cm": {"start": [623, 730, 2148], "top": ["762i", 694, 1640], "end": [477, 881, 2147]}, "zero_point_energy_to_add_eV": {"barrier": {"H": -0.072, "D": -0.051}, "reverse_barrier": {"H": -0.073, "D": -0.051}, "reaction_energy": {"H": 0.0, "D": 0.0}}}, "rates": {"about": "Estimates as (kT/h) exp(−barrier/kT), with any zero-point term above, and with no entropy or tunnelling. They are for atoms that already lie as at that end, so the supply of a reactant isn't in them. A barrier under 0.15 eV has none, nor has a path with no top between its ends, or an end that is held or that lies over a dip. The isotope ratio is from the harmonic partition functions of the modes above. An error of 0.1 eV is a factor of 18 at 125 °C, and of 6 at 400 °C.", "forward at 125 °C": {"log10_per_second": {"HSE06": -11.2, "HISS": -14.5, "r²SCAN": -10.2, "RPBE": -8.1}, "spread_in_decades": 6.4, "rate_over_that_with_D_for_every_moving_H": 2.0}, "forward at 400 °C": {"log10_per_second": {"HSE06": -1.1, "HISS": -3.1, "r²SCAN": -0.5, "RPBE": 0.7}, "spread_in_decades": 3.8, "rate_over_that_with_D_for_every_moving_H": 1.7}, "reverse at 125 °C": {"log10_per_second": {"HSE06": 7.4, "HISS": 5.7, "r²SCAN": 8.0, "RPBE": 9.7}, "spread_in_decades": 4.0, "rate_over_that_with_D_for_every_moving_H": 2.1}, "reverse at 400 °C": {"log10_per_second": {"HSE06": 9.9, "HISS": 8.9, "r²SCAN": 10.2, "RPBE": 11.2}, "spread_in_decades": 2.3, "rate_over_that_with_D_for_every_moving_H": 1.7}}, "electrons_in_HSE06": {"gap of Si, eV": 1.13, "start": {"iao_charges": {"H256": -0.06, "Si97": 0.07, "Si91": -0.1, "Si100": 1.09}}, "top": {"iao_charges": {"H256": 0.09, "Si97": -0.18, "Si91": 0.0, "Si100": 1.13}, "localised orbitals over the valence edge of Si": [{"eV": -0.33, "spin": "both", "filling": 1.0, "largest_shares": {"Si97": 0.25, "Si98": 0.06, "O216": 0.06, "Al127": 0.05}}]}, "end": {"iao_charges": {"H256": -0.16, "Si97": -0.22, "Si91": 0.21, "Si100": 1.29}, "localised orbitals over the valence edge of Si": [{"eV": -0.34, "spin": "both", "filling": 1.0, "largest_shares": {"Si97": 0.28, "Si98": 0.07, "O216": 0.06, "Al127": 0.05}}]}}, "ends_in_HSE06": {"start": [{"atom": "H256", "bonds_angstrom": {"Si97": 1.491}}, {"atom": "Si97", "bonds_angstrom": {"H256": 1.491, "Si94": 2.309, "Si91": 2.314, "Si98": 2.387}, "bond_angles_degrees": [102.6, 106.0, 106.7, 106.7, 111.3, 121.9]}, {"atom": "Si91", "bonds_angstrom": {"Si97": 2.314, "Si82": 2.334, "Si100": 2.335, "Si83": 2.343}, "bond_angles_degrees": [93.4, 102.1, 110.6, 115.5, 115.9, 120.1]}, {"atom": "Si100", "bonds_angstrom": {"O111": 1.604, "O105": 1.657, "Si92": 2.318, "Si91": 2.335}, "bond_angles_degrees": [104.3, 105.3, 105.9, 110.7, 112.5, 117.5]}], "end": [{"atom": "H256", "bonds_angstrom": {"Si100": 1.577, "Si91": 1.58}, "bond_angles_degrees": [144.9]}, {"atom": "Si97", "bonds_angstrom": {"Si91": 2.286, "Si94": 2.324, "Si98": 2.373, "Al127": 2.675}, "bond_angles_degrees": [73.7, 101.5, 102.2, 104.6, 120.7, 134.6]}, {"atom": "Si91", "bonds_angstrom": {"H256": 1.58, "Si97": 2.286, "Si82": 2.31, "Si83": 2.343}, "bond_angles_degrees": [94.3, 95.2, 104.6, 107.4, 121.0, 126.2]}, {"atom": "Si100", "bonds_angstrom": {"O111": 1.575, "H256": 1.577, "O105": 1.611, "Si92": 2.27}, "bond_angles_degrees": [95.0, 102.1, 110.1, 114.7, 115.0, 118.0]}]}, "near_atoms_in_HSE06_angstrom": {"start": {"H256": [-1.33, 1.44, 0.98], "Si91": [-0.04, -0.09, -1.49], "Si97": [-1.02, 1.73, -0.45], "Si100": [1.19, -1.63, -0.23], "O216": [0.0, 0.27, 2.45], "O111": [2.1, -1.06, 0.95], "O105": [0.08, -2.75, 0.3], "Al127": [0.12, 1.98, 2.44], "Si82": [1.37, 1.23, -2.79], "Si83": [-1.5, -1.49, -2.68], "Si98": [0.67, 3.41, -0.28], "Al137": [2.24, -1.5, 2.61], "O109": [0.69, 3.48, 1.38], "O248": [0.76, -2.29, 3.16], "Si99": [-0.97, -3.96, -0.09], "Si94": [-2.88, 2.78, -1.33], "Si92": [2.67, -2.8, -1.58], "O205": [-1.14, 3.17, 2.84], "O139": [-2.21, -0.15, 3.97], "Si73": [-0.08, 2.64, -4.03], "Al249": [-3.73, -0.13, 3.09], "O245": [-3.59, 1.73, 2.76], "Si80": [-2.85, -0.08, -3.99], "Si81": [-1.53, 4.07, -2.79], "Al169": [-2.54, 2.72, 3.78], "H114": [3.43, -4.41, 0.92], "Si103": [4.21, -3.86, -0.2]}, "top, those over 0.1 Å from the start": {"H256": [0.0, 0.0, 0.0], "Si91": [-0.06, 0.0, -1.58], "Si97": [-0.92, 1.76, -0.21], "Al127": [0.05, 1.93, 2.26], "Si82": [1.47, 1.29, -2.77], "O109": [0.73, 3.64, 1.36], "Si94": [-2.79, 2.73, -1.22]}, "end, those over 0.1 Å from the start": {"H256": [0.75, -0.49, -0.64], "Si91": [-0.24, 0.2, -1.67], "Si97": [-1.01, 1.74, -0.16], "Si100": [1.37, -1.86, -0.17], "O111": [2.21, -1.23, 1.0], "Al127": [0.06, 1.92, 2.28], "Si82": [1.42, 1.31, -2.84], "O109": [0.72, 3.62, 1.36], "Si94": [-2.8, 2.76, -1.23], "Si92": [2.74, -2.85, -1.68]}}, "other_routes_in_r²SCAN": ["Its top lies 0.17 eV over the given one's."], "run_times": ["r²SCAN relaxation in our DFT code (255 atoms): 63 s on 16 vCPUs (AMD EPYC).", "r²SCAN single point with a search for lower states in our DFT code, 5 runs (255 atoms): 107 to 281 s each on 16 vCPUs (AMD EPYC, Intel Xeon).", "sketches of the reaction's routes from a model of springs: 3 s on 2 vCPUs (Intel Xeon).", "searches for saddles and their ends with a learned potential, and not DFT (255 atoms): 12 s on one shared H100.", "r²SCAN single point in our DFT code, 4 runs (255 atoms): 31 to 106 s each on 16 vCPUs (AMD EPYC, Intel Xeon).", "r²SCAN relaxation of a reaction's end in our DFT code, 8 runs (255 atoms): 56 to 139 s each on 16 vCPUs (AMD EPYC, Intel Xeon, Intel Xeon 6975P-C).", "r²SCAN elastic band in our DFT code, 2 runs (255 atoms): 527 to 896 s each on 16 vCPUs (AMD EPYC, Intel Xeon).", "HSE06 relaxation in our DFT code (255 atoms): 289 s on 16 vCPUs (AMD EPYC).", "HSE06 single point with a search for lower states in our DFT code (255 atoms): 433 s on 32 vCPUs (AMD EPYC).", "HSE06 relaxation of a reaction's end in our DFT code (255 atoms): 293 s on 16 vCPUs (Intel Xeon).", "HSE06 relaxation of a reaction's end in our DFT code (255 atoms): 14 s on one H100.", "HSE06 elastic band in our DFT code (255 atoms): 75 s on one H100.", "HSE06 single point with a search for lower states in our DFT code, 4 runs (255 atoms): 32 to 44 s each on one H100.", "HISS single point with a search for lower states in our DFT code, 4 runs (255 atoms): 47 to 62 s each on one H100.", "HISS single point with a search for lower states in our DFT code (255 atoms): 512 s on 32 vCPUs (AMD EPYC).", "RPBE single point with a search for lower states in our DFT code, 5 runs (255 atoms): 67 to 220 s each on 16 vCPUs (AMD EPYC, Intel Xeon).", "r²SCAN displacements of hydrogen in our DFT code, 3 runs (255 atoms): 222 to 409 s each on 16 vCPUs (AMD EPYC, Intel Xeon)."]}